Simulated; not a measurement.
{"material": "amorphous Sb₃₀As₆Se₆₄", "family": "selector and phase-change alloys", "design": {"base": "Se", "second": "As", "second_percent": 6, "third": "Sb", "third_percent": 30, "fourth": null, "fourth_percent": 0}, "nominal_atomic_percent": {"As": 6.0, "Sb": 30.0, "Se": 64.0}, "method": "One cell of this glass. A learned potential (a NEP) made a melt of about 100 atoms at 1400 K. The DFT code then cooled it on r²SCAN+rVV10's own forces, from 1200 to 300 K at 14 K/ps under 0.3 GPa, at Γ, with large-core PAW datasets, a cutoff of 300 eV, a smearing of 0.15 eV, steps of 10 fs and a loose convergence of the electrons. It then relaxed the atoms and the volume at 0 K, with its usual datasets. One cell's values scatter about the glass's. The load was chosen to bring six trial glasses near their measured densities when a learned potential cooled them. So fast a quench leaves more disorder than a real glass has, and the composition may really crystallise or unmix. The DFT code calculated the cells in r²SCAN+rVV10 at Γ, without spin. A cell counts as relaxed if no force is over 0.15 eV/Å. A learned potential proposes how the ions follow a strain or a field, and directions in which it slides are pinned. That can leave one cell's modulus a fifth too high. The moduli are Voigt's averages, an upper bound. Neighbours are counted within 0.4 Å of the sum of their covalent radii but not across four-membered rings, and their means are over the atoms. The mean bond length averages each kind of bond's median. The formation energy is from the elements' crystals, in the same build and at the same cutoff but on their own k-meshes, with no correction. The electrons' responses are plain r²SCAN's. ε∞ and the Born charges are by perturbation theory, on a shifted 2×2×2 mesh. The spectrum is the DFT code's, of independent electrons on a 2×2×2 mesh, with the empty bands raised by HSE06's shift. Tauc's line is fitted where α is 100,000 to 400,000 per cm. The index is at 1550 nm, from that spectrum alone. The index leaves out the defects' absorption, below the Tauc gap or under 0.25 eV in r²SCAN. From that cut up to the foot of the range of Tauc's fit, or to 0.2 eV above the cut if that is higher, ε₂ is capped by a curve of Tauc's form, (1 − cut/E)², which is scaled to meet the spectrum there, so that ε₂ falls to zero with no step. That shape is a choice. The cut, and the share of ε₂ that the cap keeps, are the whole glass's. A nearly gapless cell's index can be a fifth from the others'. In plain r²SCAN this cell's gap is 1.26 eV at Γ, but 1.14 eV on the spectrum's mesh, so a gap at Γ overstates its band gap.", "check_against_measurements": "None of these values has been checked against measurements.", "atoms_in_the_cell": {"As": 6, "Sb": 30, "Se": 64}, "density_g_per_cm3": 5.004, "youngs_modulus_gpa": null, "mean_coordination": 2.4, "mean_bond_length_angstrom": 2.576, "formation_energy_ev_per_atom": -0.128, "static_dielectric_constant": 20.886, "refractive_index": 3.112, "tauc_gap_ev": 1.451, "bulk_modulus_gpa": null, "shear_modulus_gpa": null, "electronic_dielectric_constant": 9.787, "hse06_gap_between_levels_at_gamma_ev": 1.663, "failures": [], "structure_relaxed_by_dft": {"cubic_cell_side_angstrom": 14.484, "positions_angstrom": {"As": [[4.97, 6.415, 2.39], [7.081, 14.446, 1.72], [3.891, 0.128, 7.099], [2.89, 1.264, 9.044], [0.088, 6.397, 10.262], [5.643, 4.311, 5.18]], "Sb": [[14.458, 6.711, 3.234], [9.657, 1.959, 9.59], [7.377, 11.635, 11.443], [5.846, 9.752, 8.241], [12.193, 8.248, 14.022], [2.774, 12.231, 7.649], [11.14, 4.714, 4.649], [13.864, 1.97, 3.353], [10.348, 5.586, 10.431], [11.447, 10.775, 3.02], [13.781, 1.896, 9.011], [3.924, 12.569, 1.267], [5.206, 9.747, 3.78], [2.636, 5.323, 12.818], [9.769, 14.345, 14.088], [2.069, 3.417, 6.358], [14.168, 2.967, 13.17], [2.533, 11.504, 11.617], [2.355, 8.796, 0.644], [14.151, 8.431, 7.46], [8.62, 7.345, 6.294], [10.301, 9.584, 10.673], [3.068, 1.927, 1.355], [2.817, 6.828, 6.658], [13.527, 13.548, 13.261], [12.417, 12.511, 9.11], [7.548, 2.934, 12.663], [8.1, 12.741, 5.105], [8.678, 2.042, 5.73], [9.664, 5.604, 0.253]], "Se": [[7.585, 3.617, 10.214], [5.235, 0.245, 0.159], [8.118, 0.451, 12.083], [9.96, 11.676, 9.133], [5.821, 4.838, 0.692], [5.985, 13.263, 3.541], [8.94, 10.765, 3.658], [13.447, 9.921, 10.053], [1.388, 12.024, 5.452], [0.784, 8.403, 5.019], [9.767, 7.498, 12.974], [11.65, 7.104, 3.571], [13.924, 13.252, 5.867], [1.931, 12.211, 14.042], [11.525, 3.027, 2.747], [10.065, 3.523, 13.242], [3.428, 4.082, 4.174], [10.709, 7.73, 8.903], [4.959, 7.705, 5.454], [6.352, 6.236, 13.369], [2.349, 14.249, 2.555], [12.381, 11.66, 6.641], [13.729, 12.32, 1.098], [10.893, 3.967, 8.388], [4.09, 9.483, 12.174], [2.594, 6.44, 1.755], [11.214, 7.839, 5.871], [13.989, 5.861, 7.947], [12.705, 5.656, 11.61], [8.07, 0.746, 7.84], [11.843, 0.556, 7.989], [0.833, 3.449, 1.85], [5.535, 11.041, 13.222], [1.366, 7.495, 12.813], [12.223, 5.91, 0.767], [2.123, 8.649, 8.386], [4.911, 5.74, 11.53], [14.139, 3.685, 5.365], [12.99, 1.228, 0.221], [5.597, 8.442, 1.372], [2.84, 10.414, 3.053], [7.995, 9.803, 6.771], [14.313, 8.806, 1.636], [7.65, 9.168, 10.707], [12.769, 1.655, 11.384], [4.825, 11.317, 6.305], [8.651, 4.932, 3.71], [4.712, 5.943, 8.39], [2.002, 0.911, 5.823], [1.998, 1.321, 13.375], [11.129, 12.714, 12.656], [10.457, 9.599, 0.941], [6.25, 2.032, 4.726], [9.613, 0.139, 4.201], [4.464, 0.6, 10.744], [5.997, 12.162, 9.314], [1.525, 4.459, 10.57], [0.967, 14.36, 9.534], [8.14, 12.577, 0.62], [0.057, 10.616, 12.045], [11.784, 13.212, 2.146], [8.26, 7.248, 3.674], [5.179, 3.806, 7.497], [3.836, 2.335, 12.178]]}}, "notes_on_the_results": {"why_null": "Values of youngs_modulus_gpa, bulk_modulus_gpa and shear_modulus_gpa that aren't known to be sound are left out."}, "run_times": ["melt and quench on a learned NEP in LAMMPS, and an anneal on PET-MAD-S 1.6, of which only 4 hot melts are used here, 6 runs (100 atoms): 776 to 1,261 s each on 4 vCPUs (AMD EPYC, Intel Xeon).", "r²SCAN+rVV10 dynamics in the DFT code, for one of a quench's four stages, 16 runs (100 atoms): 187 to 358 s each on one H100.", "r²SCAN+rVV10 relaxation, 4 runs (100 atoms): 85 to 556 s each on 8 vCPUs (AMD EPYC, Intel Xeon).", "r²SCAN optical spectrum and HSE06 levels in the DFT code, 4 runs (100 atoms): 130 to 392 s each on 16 vCPUs (AMD EPYC, Intel Xeon).", "r²SCAN+rVV10 elastic constants in the DFT code, with the ions' moves proposed by the learned potential PET-MAD-S 1.6, 4 runs (100 atoms): 285 to 546 s each on 16 vCPUs (Intel Xeon).", "r²SCAN response to a field in the DFT code, 4 runs (100 atoms): 22 to 30 s each on one H100.", "r²SCAN+rVV10 force constants in the DFT code, along moves proposed by the learned potential PET-MAD-S 1.6, 4 runs (100 atoms): 117 to 171 s each on 16 vCPUs (AMD EPYC)."]}